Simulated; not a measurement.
{"formula": "Sc3InO", "space_group": "Pm-3m", "property": "optical response and colour of a metal", "method": {"name": "r²SCAN", "program": "dft", "known_error": "In our tests on 21 metals, its reflectance near 633 nm missed the measured one by 4 percentage points in the median, but by 19 to 28 in copper, TiN and AuAl₂, and in an earlier test by 38 in VN."}, "notes": ["The spectrum is that of independent particles, without local fields or spin–orbit coupling. The free electrons' damping isn't calculated, but taken as 0.1 eV. The transitions between bands are smeared by 0.1 eV, and their lifetimes, which would smooth peaks and dips, are left out.", "A reflectance is a flat surface's at normal incidence, and the colour is that of its mirror reflection in daylight. They and ε are means over polarisations. The film is free-standing and has that mean ε, and the sunlight is AM1.5G. The sphere is far smaller than the wavelength, and a value for a range is a mean over photon energy. The dip is the lowest clear local minimum from 390 to 750 nm, and its place is only rough.", "The lowest plasmon is taken as the first energy at which ε₁ rises through zero with an ε₂ under 2, or under 5 if that zero is sharp. The strongest peak of energy loss can lie far higher. Over 8 eV ε₁ often grazes zero, so the plasmon can be many eV wide, and another zero could have counted. Its energy hasn't been tested against measurement."], "values": {"unscreened_plasma_energy_of_free_electrons_eV": 3.44, "lowest_plasmon_eV": 13.14, "interband_onset_eV": 0.43, "reflectance_percent": {"450 nm": 54, "550 nm": 55, "633 nm": 46, "650 nm": 48}, "permittivity_at_633_nm": {"ε1": 4.0, "ε2": 16}, "dip_in_reflectance": {"wavelength_nm": 620, "reflectance_percent": 46}, "interband_ε2": {"0.5 eV": 3.4, "0.75 eV": 16, "1 eV": 16, "1.25 eV": 12, "1.5 eV": 20, "2 eV": 16, "3 eV": 10, "5 eV": 7.0}, "colour_CIELAB": {"L*": 78, "a*": -8, "b*": -1, "C*": 8}, "sunlight_absorbed_by_an_opaque_piece_percent": 49, "daylight_through_a_10_nm_film_percent": 21, "absorption_of_a_small_sphere_in_water_um2_per_um3": {"400 to 700 nm": 17, "700 to 1350 nm": 4.2}, "mean_interband_ε2_from_800_to_2500_nm": 14}, "structure": {"cell": {"a": 4.434}, "sites": [["Sc", "3c", 0, 0.5, 0.5], ["In", "1a", 0, 0, 0], ["O", "1b", 0.5, 0.5, 0.5]], "relaxed_in": "r²SCAN", "starting_structure": "a calculated one, made by putting other elements into a structure from the Materials Project or the Crystallography Open Database and relaxing it with the learned potential PET-OMat"}, "ground_state": {"method": "r²SCAN", "program": "dft", "energy_above_hull_meV_per_atom": 0, "magnetic_order": "none"}, "notes_on_the_results": {"notes": ["The mean ε₁ first rises through zero at 0.59 eV, but with an ε₂ of 15 that is too damped to count as a plasmon. The lowest zero that is sharp, or has little loss, is the plasmon at 13.14 eV.", "Up to 8 eV, the mean ε₂ of the transitions between bands has 5 peaks, of which the lowest in energy and the most prominent are 17 at 0.9 eV, 37 at 1.6 eV, 25 at 2.3 eV and 10 at 5.3 eV. It first reaches 1 at 0.43 eV. A clear window, in which it stays under 1 just above the plasmon, is looked for only where the plasmon lies under 5 eV.", "Between 0.5 and 5 eV, a small sphere of it in water absorbs with its most prominent peak at 4.44 eV, where its cross-section for each volume is 59 μm² per μm³ and ε is −0.23 + 6.4i. The sphere's plasmon needs ε₁ near −3.5 and a small ε₂."]}, "run_times": {"this_property": ["r²SCAN single point with independent-particle optics (5 atoms, 686 k-points, 42 empty bands): 84 s on 4 vCPUs (AMD EPYC)."]}}